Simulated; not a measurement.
{"material": "amorphous Sb₄₇Te₅₃", "nominal_atomic_percent": {"Sb": 47.0, "Te": 53.0}, "how_its_cells_were_made": "A learned potential (a NEP) cooled 6 melts of about 100 atoms (starting temperature 1200 K) at 2.1 to 6.3 K/ps, under 0.3 GPa, and another, PET-MAD, annealed them. VASP, in r²SCAN+rVV10 without spin, then relaxed each glass's atoms and volume at 0 K. The melts were cooled under a load, which was chosen to bring six trial glasses near their measured densities. So fast a quench leaves more disorder than a real glass has, and the composition may really crystallise or unmix.", "cell": "Number 6 of 6. One cell's values scatter about the glass's.", "atoms_in_the_cell": {"Sb": 48, "Te": 54}, "structure": {"method": "A learned potential's quench, last relaxed in r²SCAN+rVV10 by our DFT code.", "cubic_cell_side_angstrom": 15.352, "positions_angstrom": {"Sb": [[8.16, 5.41, 15.25], [13.28, 4.07, 5.64], [4.75, 13.58, 14.23], [10.08, 3.14, 3.62], [3.51, 11.79, 7.55], [10.66, 14.97, 13.3], [13.58, 4.42, 2.05], [14.99, 4.44, 14.83], [2.06, 4.89, 12.2], [0.91, 0.16, 14.37], [14.79, 9.56, 7.72], [1.54, 12.45, 1.77], [5.61, 0.57, 10.19], [9.0, 1.69, 10.06], [11.31, 10.44, 13.03], [8.88, 11.5, 11.76], [5.98, 9.88, 0.97], [2.63, 5.85, 4.9], [8.23, 2.13, 5.58], [3.63, 1.21, 4.41], [6.28, 7.91, 6.54], [12.86, 8.96, 3.5], [0.34, 8.83, 12.12], [9.18, 1.52, 1.44], [4.53, 11.73, 4.89], [13.7, 8.31, 14.88], [13.2, 1.31, 4.7], [6.3, 4.98, 11.21], [6.19, 11.62, 8.67], [13.28, 13.26, 3.61], [12.59, 1.83, 13.56], [0.87, 6.97, 0.37], [15.17, 2.0, 2.67], [10.68, 4.37, 6.91], [8.89, 13.72, 5.5], [8.86, 7.56, 9.41], [8.84, 4.56, 12.57], [13.57, 13.11, 10.95], [7.37, 12.3, 2.05], [8.33, 5.39, 3.24], [4.35, 3.97, 13.79], [4.24, 5.91, 2.47], [5.87, 3.97, 3.87], [10.05, 11.5, 1.37], [7.5, 9.12, 12.81], [3.02, 9.23, 4.5], [15.24, 0.38, 6.61], [2.0, 1.8, 9.63]], "Te": [[13.1, 6.02, 13.32], [14.12, 13.28, 7.59], [9.52, 6.53, 5.49], [4.95, 10.76, 13.82], [7.01, 10.79, 5.89], [1.32, 12.69, 14.28], [3.07, 4.45, 9.57], [6.07, 7.68, 10.31], [11.79, 7.39, 1.38], [7.56, 14.0, 8.06], [10.27, 10.18, 3.86], [11.85, 6.35, 8.6], [6.84, 3.04, 0.8], [11.29, 3.25, 10.94], [5.61, 6.49, 14.5], [8.61, 9.01, 0.14], [2.65, 3.79, 0.82], [7.9, 1.73, 12.67], [5.51, 13.29, 11.16], [14.74, 6.69, 10.51], [7.57, 4.06, 8.88], [0.65, 7.06, 8.02], [12.1, 12.05, 5.89], [0.44, 10.37, 5.2], [1.67, 14.48, 4.74], [12.1, 8.62, 6.98], [1.81, 10.4, 10.27], [7.15, 0.05, 3.96], [3.41, 1.16, 12.04], [10.27, 0.54, 6.78], [13.0, 10.22, 10.76], [10.71, 14.54, 10.56], [1.64, 3.15, 5.04], [5.03, 5.11, 6.43], [2.49, 9.81, 1.61], [9.43, 10.35, 9.23], [13.76, 11.09, 1.8], [10.8, 14.14, 2.66], [0.06, 6.52, 3.04], [9.85, 7.47, 12.08], [1.1, 13.02, 10.85], [3.53, 1.03, 1.48], [14.9, 0.51, 11.91], [3.73, 8.9, 7.53], [12.71, 12.89, 13.79], [10.98, 3.36, 0.13], [5.98, 8.07, 3.72], [12.85, 1.52, 9.18], [7.49, 13.78, 15.02], [3.83, 0.39, 7.96], [4.22, 13.52, 1.78], [13.83, 0.31, 0.59], [2.92, 7.51, 12.49], [14.46, 3.59, 8.17]]}}, "density": {"method": "The volume that VASP's r²SCAN+rVV10 gave after the learned potential's quench.", "known_error": "It was about 4% under the measured density in 32 chalcogenide glasses and films.", "g_per_cm3": 5.84}, "thermal_conductivity": {"method": "Calculated by the harmonic theory of Allen and Feldman, in r²SCAN+rVV10 without spin, by our plane-wave PAW DFT code. That relaxed the cell's atoms again at its volume, to 0.003 eV/Å, and found its force constants by perturbation theory, at 300 eV and Γ. They were interpolated to 4×4×4 wavevectors, with the long-ranged forces of the Born charges. A mode's diffusivity sums its couplings to the others by the heat flux, and we gave that sum's delta function a Gaussian's standard deviation of 0.26 meV, which is four spacings of the lower half of the modes. The modes have Bose–Einstein statistics, and the structure is frozen at every temperature. Anharmonicity, the long free paths of sound waves, any electrons' heat and a film's interfaces are left out.", "known_error": "It usually reads low, and it failed its check on changes. For about 35 chalcogenide glasses and films at room temperature, it gave a median of about 0.75 of the measured value, and 0.6 to 1.15 for eight in ten. Most bulk selenides read about 0.7, as did Ge₂Sb₂Te₅, the best-measured film, while one laboratory's films and two Te-rich glasses mostly read high. It followed the changes among bulk Ge–Ga–Se glasses, but among like tellurides it did worse than assuming none. Other temperatures are unchecked, and many such glasses soften or crystallise below 600 K.", "at_300_k_w_per_m_k": 0.144, "along_x_y_and_z_at_300_k_w_per_m_k": [0.143, 0.144, 0.146], "by_temperature_w_per_m_k": {"100 K": 0.135, "150 K": 0.14, "200 K": 0.143, "250 K": 0.144, "300 K": 0.144, "400 K": 0.145, "500 K": 0.145, "600 K": 0.145}}, "dielectric_response": {"method": "Perturbation theory in r²SCAN+rVV10 by our DFT code, on one shifted k-point, with the ions' part from the harmonic modes at Γ. One soft mode can dominate that part in a cell.", "known_error": "These weren't checked against measurements, and defect levels in a quenched cell's gap can inflate them. In 99 chalcogenide cells the electronic constant was a median 6% above that of a method in VASP, and the static one 9%. In this cell, the program warned that the k-points may be too few for this response.", "electronic_dielectric_constant": 20.2, "static_dielectric_constant": 42.8, "mean_born_charges_e": {"Sb": 2.24, "Te": -1.99}}, "notes_on_the_results": {"remarks": ["6 of the 6 melts showed Bragg peaks at first, and ended amorphous only when cooled again, faster."]}, "run_times": ["r²SCAN+rVV10 relaxation, perturbation theory with a field and Allen–Feldman sums in our DFT code (102 atoms): 3,679 s on 16 vCPUs (AMD EPYC)."]}